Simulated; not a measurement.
{"formula": "Ti8WSn2", "space_group": "Immm", "property": "orbital make-up of the electronic states", "method": {"name": "r²SCAN, with Löwdin's projections of the states", "program": "our DFT code", "known_error": "In our tests on 61 crystals, our DFT code and VASP agreed within 0.05 eV on a centre and 1 point on a share nine times in ten, but another choice of orbitals often changes a share by 10 to 60% of itself, and typically moves a centre by 0.1 eV, or by 0.3 for an early metal's d and 0.7 for a metal's p."}, "notes": ["Our DFT code projects the states on free atoms' orbitals, made orthogonal by Löwdin's method, and our own script averages over energy, so counts and shares are approximate.", "A shell's centre is the mean energy of the middle 80% of its filled states, over all its element's atoms, and its marks are the means around their 10% and 90% points. Its count includes its share of the bonds, so a formally empty shell has one too.", "Energies are from the Fermi level, and states are counted down to −17 eV. A shell may have gaps between its marks, so its centre is a mean and needn't be a level. Weight in a distant band can pull a mark far out, and the centre too.", "Densities of states are of both spins, and are converged to about 5%, except beside narrow peaks and in dips. Those at the Fermi level are averaged over about 0.1 eV, so beside a steep edge they take in its tail.", "The rest of the states lies in shells that aren't named, such as most elements' outer s, or in no orbital, as between the atoms. Most metals' empty p shells aren't projected on, so their neighbours' counts and shares take in part of that weight.", "These states are calculated without spin–orbit coupling, which would split Sn 5p and W 5d.", "The remaining notes are on the crystal's structure and ground state.", "r²SCAN can give a metal moments that are too large, or that the real one lacks, and can choose the wrong order."], "values": {"filled_shells": {"Ti 3d": {"electrons_per_atom": 2.9, "centre_eV": -1.38, "lower_mark_eV": -3.3, "upper_mark_eV": -0.3}, "W 5d": {"electrons_per_atom": 5.2, "centre_eV": -2.03, "lower_mark_eV": -3.0, "upper_mark_eV": -0.9}, "Sn 5s": {"electrons_per_atom": 1.4, "centre_eV": -8.29, "lower_mark_eV": -9.1, "upper_mark_eV": -5.7}, "Sn 5p": {"electrons_per_atom": 3.4, "centre_eV": -3.07, "lower_mark_eV": -4.7, "upper_mark_eV": -1.4}}, "states_at_the_fermi_level_per_eV_per_atom": 0.72, "mean_states_per_eV_per_atom_in_ranges_from_the_fermi_level": {"−1.5 to 0 eV": 1.09, "−0.3 to 0 eV": 0.85, "0 to 0.3 eV": 0.7, "0 to 1.5 eV": 1.04}, "shares_at_the_fermi_level_percent": {"Ti 3d": 87, "W 5d": 3, "Sn 5p": 2, "the rest": 8}, "states_at_the_fermi_level_per_eV_per_atom_of_its_element": {"Ti 3d": 0.86, "W 5d": 0.2, "Sn 5s": 0.008, "Sn 5p": 0.098}}, "structure": {"cell": {"a": 4.716, "b": 6.309, "c": 13.418}, "sites": [["Ti", "4g", 0, 0.2565, 0], ["Ti", "4i", 0, 0, 0.1671], ["Ti", "8l", 0, 0.2328, 0.3645], ["W", "2b", 0, 0.5, 0.5], ["Sn", "4j", 0.5, 0, 0.3125]], "relaxed_in": "r²SCAN", "starting_structure": "a calculated one from the Alexandria database"}, "ground_state": {"method": "r²SCAN", "program": "our DFT code", "energy_above_hull_meV_per_atom": 86, "magnetic_order": "antiferromagnetic"}, "notes_on_the_results": {"notes": ["Within 1.5 eV of the Fermi level the density of states, per eV and atom and averaged over about 0.1 eV, is highest (1.56) at −0.70 eV. It stays above half of that from −1.23 to −0.03 eV. Within 1.5 eV of the Fermi level it is lowest (0.71) at +0.05 eV."]}, "run_times": {"this_property": ["Our DFT code, r²SCAN single point with density of states (22 atoms, 144 k-points, 770-point k-mesh for the density of states, spin-polarised): 3.4 min on 16 vCPUs (Intel Xeon)."]}}